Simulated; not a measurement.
{"formula": "SbPoCl", "space_group": "P3m1", "property": "spin–orbit splittings at the band edges", "method": {"name": "r²SCAN with spin–orbit coupling", "program": "dft", "known_error": "In our tests on 11 semiconductors with no atom heavier than tellurium, r²SCAN's split-off energies were typically 5% under the measured ones (in Carrier and Wei, arXiv:cond-mat/0403409), while its gaps are usually too narrow, and its spin splittings have had only one test against measurement (Sakano et al., arXiv:1205.3005)."}, "notes": ["The bands, and so the gap, were made self-consistent with spin–orbit coupling, with no atom moved.", "The remaining notes are on the crystal's structure and ground state.", "Nearly all the compounds of Po from which the hull is built are copies of like elements' compounds, so a missing competing phase is likelier than usual.", "The ground state's two gaps alone don't show whether spin–orbit coupling has inverted the bands.", "Without spin–orbit coupling, the gap in r²SCAN+rVV10 of a compound of Pb, Bi or Po can be far wider than the real one, as it is in PbTe and Bi₂Te₃.", "With spin–orbit coupling a gap in r²SCAN+rVV10 is usually too narrow, unless the bands are inverted, so it needn't be nearer the real one than the gap without."], "caution": "Some of these results are doubtful; see the notes after them.", "values": {"r²SCAN_gap_without_the_coupling_eV": 0.67, "r²SCAN_gap_with_the_coupling_eV": 0.15, "valence_top_at": "A", "conduction_bottom_at": "A", "valence_spin_splitting_meV": 10, "valence_spin_splitting_coefficient_α_eV_Å": 0.86, "conduction_spin_splitting_meV": 40, "conduction_spin_splitting_coefficient_α_eV_Å": 2.1}, "structure": {"cell": {"a": 4.222, "c": 6.151}, "sites": [["Sb", "1a", 0, 0, 0], ["Po", "1b", "1/3", "2/3", 0.2891], ["Cl", "1c", "2/3", "1/3", 0.7163]], "relaxed_in": "r²SCAN+rVV10", "starting_structure": "a guess, made by putting other elements into another crystal's structure, with its cell estimated from like compounds, by learned potentials and a fit to DFT's volumes"}, "ground_state": {"method": "r²SCAN+rVV10", "program": "dft", "energy_above_hull_meV_per_atom": 0, "magnetic_order": "none"}, "notes_on_the_results": {"notes": ["In so narrow a gap the coupling may have inverted the bands, which this calculation doesn't check.", "r²SCAN's gap with the coupling, 0.15 eV, is well under HSE06's with spin–orbit coupling, 0.25, which can make the spin splittings many times too large.", "Without the coupling, the valence edge at A has three levels within 945 meV. With it, the second pair of levels there lies 588 meV lower than the first, and the third 2.37 eV lower. The closest fit to one threefold level has a split-off energy of 1.96 eV. That doesn't count as a value, since levels so far apart may be unrelated, and fit by chance.", "Without the coupling, the conduction edge isn't a threefold level that lies clear of the other bands, so it gets no split-off energy.", "Spins at the valence edge: the band's two branches lie 10 meV apart. The edge lies 0.006 Å⁻¹ from A, where time reversal makes them meet, and 2.5 meV higher than the band there. Near A they part by 2αk, with a linear coefficient α of 0.86 eV Å across [0 0 1] and next to nothing along it. The spins circle round the point at right angles to k, in Rashba's pattern. Their component along any one axis makes up at most 50% of their squared length, with each direction of k weighted by its splitting squared. Rashba's pattern makes up 100% of the spins' squared length, with the same weights.", "Spins at the conduction edge: the band's two branches lie 40 meV apart. The edge lies 0.010 Å⁻¹ from A, where time reversal makes them meet, and 9.9 meV lower than the band there. Near A they part by 2αk, with a linear coefficient α of 2.08 eV Å across [0 0 1] and next to nothing along it. The spins circle round the point at right angles to k, in Rashba's pattern. Their component along any one axis makes up at most 50% of their squared length, with each direction of k weighted by its splitting squared. Rashba's pattern makes up 100% of the spins' squared length, with the same weights."]}, "run_times": {"this_property": ["r²SCAN single point, 2 runs (3 atoms): 4 s (144 k-points) and 10 s (450 k-points) on 4 vCPUs (Intel Xeon).", "r²SCAN single point with band energies, 2 runs (3 atoms, 288 k-points): 7 s (bands at 15 k-points) and 27 s (bands at 192 k-points) on 4 vCPUs (Intel Xeon).", "r²SCAN+SOC single point with band energies (3 atoms, 240 k-points, with a search for the band edges over many further k-points): 1.9 min on 4 vCPUs (Intel Xeon).", "Together these used 11 vCPU-minutes."]}}